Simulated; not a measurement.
{"formula": "Ag2AlF5", "space_group": "Cmcm", "property": "elastic stiffness", "method": {"name": "r²SCAN, from the stresses under small strains with the atoms relaxed, at 0 K", "program": "dft", "known_error": "In our tests of r²SCAN on semiconductors and insulators without moments, the bulk modulus was typically 6% from the measured one (167 crystals), and the shear modulus 4%, mostly too high (57)."}, "notes": ["The remaining notes are on the crystal's structure and ground state.", "r²SCAN puts Cu's and Ag's filled d levels too high, so such a compound's gap is typically 1 to 2 eV too narrow, and can close."], "caution": "Some of these results are doubtful; see the notes after them.", "structure": {"cell": {"a": 9.39, "b": 6.081, "c": 7.187}, "sites": [["Ag", "8g", 0.1494, 0.5308, 0.25], ["Al", "4a", 0, 0, 0], ["F", "4c", 0, 0.9416, 0.25], ["F", "8e", 0.1915, 0, 0], ["F", "8f", 0, 0.2896, 0.0396]], "relaxed_in": "r²SCAN", "starting_structure": "a calculated one, made by putting other elements into a structure from the Materials Project or the Crystallography Open Database and relaxing it with the learned potential PET-OMat"}, "values": {"bulk_modulus_GPa": null, "shear_modulus_GPa": null, "young_modulus_GPa": null, "poisson_ratio": null, "elastically_stable": null, "elastic_constants_GPa": null, "density_g_per_cm3": 5.47}, "ground_state": {"method": "r²SCAN", "program": "dft", "energy_above_hull_meV_per_atom": 33, "magnetic_order": "none"}, "notes_on_the_results": {"notes": ["A strain of about 1% moves atoms by up to 0.50 Å, and that cell ends about 7 meV per atom below the relaxed crystal. So the crystal is unstable, or only a small barrier keeps it from a lower structure, and there are no reliable elastic constants. Atoms of the site F2, counting that element's sites in the structure's order, move furthest, one of them roughly along [01−1], under the strain ε₃ = −1%, ε₆ = +1.5% (x along a and y in the plane of a and b).", "A linear fit to the stresses all the same gives, in GPa, C₁₁ = 114, C₁₂ = 40.5, C₁₃ = 67.9, C₂₂ = 68.1, C₂₃ = 29.5, C₃₃ = 144, C₄₄ = 5.8, C₅₅ = −121, C₆₆ = −92.3 (atoms relaxed under strains of about 1%, x along a and y in the plane of a and b). By those the crystal would be mechanically unstable, but such a fit can't show that it is. These numbers may be far off, and don't count as results.", "That fit includes the lower structure's stress, so its numbers aren't this crystal's.", "The remaining notes are on the crystal's structure and ground state.", "The crystal's relaxation moved far from the starting structure.", "The crystal lies 33 meV per atom above another structure of this formula, one from Alexandria in space group Immm."]}, "run_times": {"this_property": ["r²SCAN relaxation in a fixed cell for the elastic constants, 6 runs (16 atoms, 96 k-points): from 14 s (5 steps) to 23 s (8 steps) on 16 vCPUs (AMD EPYC), summing to 2.0 min."]}}